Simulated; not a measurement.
{"series": "A surface atom desorbs with its end groups (the surface: Ge(100)-(2×1), with one X on each dimer atom; the site: 1; the atom's end groups: X₂; the atom's bonds to the solid: 2; the earlier steps: 1 × X₂; what leaves with it: X₂)", "what_changes": "the halogen X", "about": "These values are gathered from the members' own records, and the series may have further members that aren't given here. A pair of members is compared in the methods that have both. The methods disagree on it if two put it in opposite orders, each by more than any stated margin, and it's otherwise too close to tell if one is within that margin. Signs are counted likewise. A percentage is null where the mean size is within the margin. Agreement between methods doesn't show that they're right.", "quantities": [{"quantity": "the reaction energy, in eV", "methods_and_checks": ["Plane-wave PAW DFT on slabs in VASP 6.6.1, with no zero-point terms. A learned potential proposed the structures, r²SCAN+rVV10 converged them, and any other method is a single point on those. Against seven measured activation energies of eliminations from silanes, halodisilanes and germanes in the gas, r²SCAN+rVV10 with zero-point terms was off by 0.18 eV on average (8%), and missed our mark on the changes between like reactions (0.28 eV off, or about 100% of their mean size). On those molecules ωB97M-V (7%) and CCSD(T) (5%) met our marks. Taking SiF₂, SiCl₂, GeCl₂ or GeBr₂ out of a whole dimer on a perfect (100) terrace needed about twice the energy that their measured desorption temperatures imply (2.1 eV or 93% more, for an assumed prefactor of 10¹⁴ per second), which missed our mark, so a real face probably loses them by another route. These checks, and any counts of repeated searches, are from calculations in our DFT code, another code. The quickest 26 of 28 steps that were searched afresh in both codes had the same sort of outcome, though in one a search found only a part of the path. Their r²SCAN+rVV10 barriers and other energies differed by a mean 0.018 eV (under 2%), and by at most 0.05 eV but for two reaction energies (0.13 and 0.28 eV), whose searches probably found different products. The other 2 weren't compared. RPBE has no dispersion term, so can put a state that dispersion binds, as it does a large adsorbed molecule, far too high. The methods' agreement is therefore also counted without it."], "members": [{"member": "F", "r²SCAN+rVV10": 2.13, "HSE06-D3(BJ)": 2.15, "rev-vdW-DF2": 1.3, "RPBE": 0.44}, {"member": "Br", "note": "Its own record lists a doubt. One of its site's halogens bridges two atoms. Its layer is crowded, and the value includes that strain or its relief.", "r²SCAN+rVV10": 0.45, "HSE06-D3(BJ)": 0.82, "rev-vdW-DF2": 0.07, "RPBE": -1.82}], "agreement": {"margin": 0.03, "all methods but RPBE": {"on_each_member's_sign": {"agree": 2, "disagree": 0}, "on_each_pair's_order": {"agree": 1, "disagree": 0}}, "all methods": {"on_each_member's_sign": {"agree": 1, "disagree": 1}, "on_each_pair's_order": {"agree": 1, "disagree": 0}}, "HSE06-D3(BJ) against r²SCAN+rVV10": {"on_each_member's_sign": {"agree": 2, "disagree": 0}, "on_each_pair's_order": {"agree": 1, "disagree": 0}, "mean_difference": 0.195, "mean_absolute_difference_as_percent_of_the_mean_size": 15.1, "mean_absolute_difference_in_changes_between_members_as_percent_of_their_mean_size": 20.8}, "rev-vdW-DF2 against r²SCAN+rVV10": {"on_each_member's_sign": {"agree": 2, "disagree": 0}, "on_each_pair's_order": {"agree": 1, "disagree": 0}, "mean_difference": -0.605, "mean_absolute_difference_as_percent_of_the_mean_size": 46.9, "mean_absolute_difference_in_changes_between_members_as_percent_of_their_mean_size": 26.8}, "RPBE against r²SCAN+rVV10": {"on_each_member's_sign": {"agree": 1, "disagree": 1}, "on_each_pair's_order": {"agree": 1, "disagree": 0}, "mean_difference": -1.98, "mean_absolute_difference_as_percent_of_the_mean_size": 153.5, "mean_absolute_difference_in_changes_between_members_as_percent_of_their_mean_size": 34.5}}}]}